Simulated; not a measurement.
{"formula": "SrCrF4", "space_group": "I4/mcm", "property": "phonon spectrum", "method": {"name": "harmonic phonons by finite displacements in r²SCAN+U", "program": "The DFT code for the forces and phonopy 4.13 for the interpolation, with our own scripts for the force constants and sums", "known_error": "In our tests of r²SCAN on magnetic insulators, mostly with a U, the highest optical frequency at Γ, without any longitudinal shift, was typically 1% from the measured one and at worst 35% (17 crystals), and the entropy, which lacks the spins' part, up to 22% too low (4)."}, "notes": ["The force constants are from frozen waves at 4 distinct wavevectors, on a superlattice that is at least 11 Å across.", "The LO–TO splitting is from Born charges and ε∞ found by perturbation theory with PBEsol+U, on the crystal as relaxed in PBEsol+U, with a U of 2.8 eV on Cr, so the longitudinal modes and the highest frequency are less sure than the rest.", "The optical frequencies at Γ are without the shift of the longitudinal modes.", "The sums over the modes are given whether or not the crystal survives to each temperature, and leave out anharmonicity, thermal expansion and the spins' part.", "An instability between the calculated wavevectors could be missed, as could a weak one to a uniform strain.", "The Debye temperature is that of a Debye spectrum with the same mean frequency, and can lie far from the usual one, which rests on the sound waves.", "The dispersion's lines are in the reciprocal axes of the conventional cell, and run from Γ up to the wave that doubles the primitive cell. A point with * is interpolated, which is least sure for the lowest branches, and can make a real mode imaginary. At ζ = 0 the longitudinal modes have their shift for that direction.", "Wavevectors q are in the reciprocal axes of the conventional cell.", "The remaining notes are on the crystal's structure and ground state.", "In our tests on five chlorides and bromides, the gap in r²SCAN with a U was up to 1.5 eV too narrow. We have tested no fluoride, whose gap may be several eV too narrow.", "r²SCAN+U can choose the wrong magnetic order, or give one to a crystal that really has none.", "With a U, an order of the d orbitals can distort a crystal far more than it really does."], "caution": "Some of these results are doubtful; see the notes after them.", "structure": {"cell": {"a": 5.688, "c": 10.878}, "sites": [["Sr", "4a", 0, 0, 0.25], ["Cr", "4d", 0, 0.5, 0.5], ["F", "16l", 0.176, 0.676, 0.126]], "relaxed_in": "r²SCAN+U (U = 1 eV on Cr)", "starting_structure": "a calculated one from the Materials Project"}, "values": {"has_imaginary_modes": false, "highest_frequency_cm-1": 565, "optical_frequencies_at_gamma_cm-1": [86, 86, 108, 108, 112, 116, 152, 152, 167, 180, 180, 200, 214, 215, 216, 220, 233, 233, 235, 235, 256, 268, 282, 282, 317, 404, 404, 460, 467, 468, 468, 472, 475], "highest_longitudinal_frequency_at_gamma_cm-1": 562, "frequencies_at_zone_boundary_cm-1": {"q = (0, 0, 1)": [55, 55, 92, 92, 107, 107, 108, 111, 111, 124, 147, 165, 165, 168, 199, 201, 214, 229, 235, 244, 251, 251, 257, 257, 275, 275, 275, 313, 385, 385, 458, 475, 476, 484, 484, 565], "q = (1/2, 1/2, 0)": [64, 69, 80, 85, 101, 103, 105, 113, 119, 119, 141, 149, 180, 183, 214, 224, 236, 238, 244, 246, 248, 249, 252, 254, 260, 262, 283, 302, 380, 429, 463, 465, 466, 469, 484, 510], "q = (1/2, 0, 1/2)": [75, 75, 91, 91, 95, 95, 112, 112, 135, 135, 147, 147, 171, 171, 208, 208, 216, 216, 237, 237, 248, 248, 254, 254, 268, 268, 310, 310, 400, 400, 456, 456, 475, 475, 509, 509]}, "dispersion_cm-1": {"(ζ, 0, 0)": {"ζ = 0": [0, 0, 0, 86, 86, 108, 112, 116, 124, 152, 167, 167, 180, 180, 200, 214, 215, 216, 220, 233, 235, 235, 241, 256, 268, 282, 317, 335, 404, 404, 460, 467, 468, 472, 475, 522], "ζ = 1/2*": [67, 74, 89, 90, 98, 105, 107, 119, 132, 138, 143, 161, 162, 162, 210, 211, 213, 220, 237, 237, 242, 249, 252, 258, 260, 285, 292, 325, 392, 401, 447, 464, 472, 496, 498, 504], "ζ = 1": [55, 55, 92, 92, 107, 107, 108, 111, 111, 124, 147, 165, 165, 168, 199, 201, 214, 229, 235, 244, 251, 251, 257, 257, 275, 275, 275, 313, 385, 385, 458, 475, 476, 484, 484, 565]}, "(ζ, ζ, 0)": {"ζ = 0": [0, 0, 0, 86, 86, 108, 112, 116, 124, 152, 167, 167, 180, 180, 200, 214, 215, 216, 220, 233, 235, 235, 241, 256, 268, 282, 317, 335, 404, 404, 460, 467, 468, 472, 475, 522], "ζ = 1/4*": [50, 54, 84, 89, 92, 93, 109, 123, 129, 139, 139, 158, 167, 185, 201, 218, 220, 226, 231, 234, 242, 244, 249, 256, 261, 283, 302, 322, 390, 418, 464, 467, 468, 471, 474, 517], "ζ = 1/2": [64, 69, 80, 85, 101, 103, 105, 113, 119, 119, 141, 149, 180, 183, 214, 224, 236, 238, 244, 246, 248, 249, 252, 254, 260, 262, 283, 302, 380, 429, 463, 465, 466, 469, 484, 510]}, "(0, 0, ζ)": {"ζ = 0": [0, 0, 0, 86, 86, 108, 108, 112, 116, 152, 152, 180, 180, 185, 200, 214, 216, 220, 233, 233, 235, 235, 249, 256, 268, 282, 282, 317, 404, 404, 460, 468, 468, 472, 475, 562], "ζ = 1/2*": [40, 40, 87, 87, 87, 103, 103, 112, 119, 138, 138, 172, 172, 189, 200, 204, 215, 223, 239, 243, 243, 247, 247, 253, 271, 278, 278, 315, 393, 393, 458, 474, 477, 477, 477, 563], "ζ = 1": [55, 55, 92, 92, 107, 107, 108, 111, 111, 124, 147, 165, 165, 168, 199, 201, 214, 229, 235, 244, 251, 251, 257, 257, 275, 275, 275, 313, 385, 385, 458, 475, 476, 484, 484, 565]}}, "density_of_states": {"bin_width_cm-1": 40, "percent_of_modes": [0, 6, 17, 10, 6, 15, 18, 6, 0, 3, 2, 10, 6, 1, 0]}, "mean_frequency_cm-1": 244, "mean_frequency_by_element_cm-1": {"Sr": 150, "Cr": 237, "F": 270}, "debye_temperature_of_the_mean_frequency_K": 468, "widest_gap_cm-1": 45, "branch_groups": [{"branches": 28, "range_cm-1": [0, 335], "kinetic_energy_percent": {"F": 63, "Sr": 21, "Cr": 16}}, {"branches": 2, "range_cm-1": [380, 429], "kinetic_energy_percent": {"F": 98}}, {"branches": 6, "range_cm-1": [447, 565], "kinetic_energy_percent": {"F": 74, "Cr": 26}}], "zero_point_energy_meV_per_atom": 45.4, "vibrational_free_energy_meV_per_atom": {"50 K": 45, "100 K": 43, "200 K": 29, "298 K": 5, "600 K": -106, "1000 K": -312}, "vibrational_entropy_J_per_K_mol_atoms": {"50 K": 2.2, "100 K": 7.8, "200 K": 18.5, "298 K": 26.7, "600 K": 42.9, "1000 K": 55.3}, "isochoric_heat_capacity_J_per_K_mol_atoms": {"50 K": 4.8, "100 K": 11.7, "200 K": 19.0, "298 K": 21.8, "600 K": 24.1, "1000 K": 24.6}, "isochoric_specific_heat_at_298_K_J_per_g_K": 0.606, "mean_on_site_force_constant_N_per_m": {"Sr": 139, "Cr": 251, "F": 100}, "rms_displacement_along_one_axis_at_298_K_Å": {"Sr": 0.088, "Cr": 0.096, "F": 0.122}, "rms_displacement_along_one_axis_at_0_K_Å": {"Sr": 0.04, "Cr": 0.047, "F": 0.067}, "rms_displacement_by_axis_at_298_K_Å": {"Sr": {"c": 0.091, "perpendicular to c": 0.086}, "Cr": {"c": 0.083, "perpendicular to c": 0.103}, "F": {"c": 0.125, "perpendicular to c": 0.121}}}, "ground_state": {"method": "r²SCAN+U", "program": "dft", "energy_above_hull_meV_per_atom": 0, "magnetic_order": "ferromagnetic", "kind_of_order_is_decided_in_this_method": false}, "notes_on_the_results": {"notes": ["The zone's boundary is listed only where a wave doubles the cell. The softest mode there has 63% of its kinetic energy on F and 37% on Sr, and moves the atoms mostly perpendicular to c. F moves furthest.", "The forces are those of its calculated ferromagnetic order at 0 K.", "Its d or f orbitals are ordered, and how its modes split depends on which of their states the search found.", "The remaining notes are on the crystal's structure and ground state.", "The crystal's relaxation moved far from the starting structure.", "Learned potentials relaxed some other structures of this formula and put them higher, and DFT didn't calculate them, so one may still be lower.", "The lowest calculated mixture of competing phases rests on the fitted energy of Cr, with which that metal's compounds are usually off by 0.1 eV for each of its atoms, and seldom by over 0.3. Alloys and other metal-rich compounds of Cr are left out in r²SCAN+U, and one of them might lower the mixture.", "The magnetic order is undecided, since the lowest states are too close to rank with confidence.", "The gap depends on the order: in r²SCAN+U and on the same k-points, another state, with opposed spins and no net moment, has a gap that is 0.18 eV wider."]}, "run_times": {"this_property": ["r²SCAN+U single point (12 atoms, 128 k-points, spin-polarised): 22 s on 4 vCPUs (AMD EPYC).", "r²SCAN+U single point, 27 runs (spin-polarised): from 17 s (12 atoms, 128 k-points) to 44 s (24 atoms, 64 k-points) on 16 vCPUs (AMD EPYC), summing to 14 min.", "PBEsol+U single point, 5 runs (12 atoms, spin-polarised): from 8 s (75 k-points) to 14 s (245 k-points) on 4 vCPUs (AMD EPYC), summing to 47 s.", "PBEsol+U search for the lowest filling of the orbitals, 2 runs (12 atoms, 16 k-points, spin-polarised, light settings): 4 to 15 s each on 4 vCPUs (AMD EPYC).", "PBEsol+U relaxation (12 atoms, 75 k-points, spin-polarised, 5 steps): 14 s on 4 vCPUs (AMD EPYC).", "PBEsol+U single point with band energies, 2 runs (12 atoms, 245 k-points, spin-polarised): 16 s (bands at 8 k-points) and 24 s (bands at 40 k-points) on 4 vCPUs (AMD EPYC).", "PBEsol+U DFPT permittivity and Born charges with their ground state (12 atoms, 75 k-points, further k-points of its own for the field's response, spin-polarised): 18 s on 16 vCPUs (AMD EPYC).", "phonopy, phonon spectrum and thermal properties from given force constants (12 atoms): 3 s on 4 vCPUs (Intel Xeon).", "phonopy, phonon density of states from given force constants (12 atoms): 2 s on 4 vCPUs (Intel Xeon).", "phonopy, phonon dispersion from given force constants (12 atoms): 2 s on 4 vCPUs (Intel Xeon).", "Together these used 3.9 vCPU-hours."]}}